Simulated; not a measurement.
{"formula": "GdTa7O19", "space_group": "P-6c2", "property": "orbital make-up of the electronic states", "method": {"name": "r²SCAN, with Löwdin's projections of the states", "program": "our DFT code", "known_error": "In our tests on 61 crystals, our DFT code and VASP agreed within 0.05 eV on a centre and 1 point on a share nine times in ten, but another choice of orbitals often changes a share by 10 to 60% of itself, and typically moves a centre by 0.1 eV, or by 0.3 for an early metal's d and 0.7 for a metal's p."}, "notes": ["Our DFT code projects the states on free atoms' orbitals, made orthogonal by Löwdin's method, and our own script averages over energy, so counts and shares are approximate.", "A shell's centre is the mean energy of the middle 80% of its filled states, over all its element's atoms, and its marks are the means around their 10% and 90% points. Its count includes its share of the bonds, so a formally empty shell has one too.", "What a shell has below the lowest energy that is counted, as in the 2s bands of N, O and F, is left out, so its count can be short.", "r²SCAN puts Gd's filled 4f states about 3 eV too high, and its empty ones too low.", "Energies are from the valence-band top, and states are counted down to −12 eV. A shell may have gaps between its marks, so its centre is a mean and needn't be a level. Weight in a distant band can pull a mark far out, and the centre too.", "The shares of the highest filled and the lowest empty state are means over any states that are degenerate with them. Those within 0.3 eV can differ, since a flatter band nearby can outweigh that state.", "The rest of the states lies in shells that aren't named, such as most elements' outer s, or in no orbital, as between the atoms. Most metals' empty p shells aren't projected on, so their neighbours' counts and shares take in part of that weight.", "The d shell of Gd is wide enough to take in part of the neighbours' states, so its weight in the filled states can be too high.", "These states are calculated without spin–orbit coupling, which would split Gd 4f and Ta 5d.", "The remaining notes are on the crystal's structure and ground state.", "In a wide-gap oxide of Ti, V, Nb, Ta, Mo or W, the gap in r²SCAN is typically 0 to 15% below the measured edge of absorption, by our tests.", "With spin–orbit coupling a gap in r²SCAN is usually too narrow, so it needn't be nearer the real one than the gap without.", "r²SCAN can choose the wrong magnetic order, or give one to a crystal that really has none."], "caution": "The crystal's structure or ground state is in some doubt; see the notes after the results.", "values": {"filled_shells": {"Gd 5d": {"electrons_per_atom": 1.0, "centre_eV": -2.77, "lower_mark_eV": -5.0, "upper_mark_eV": -0.9}, "Gd 4f": {"electrons_per_atom": 7.1, "centre_eV": -2.79, "lower_mark_eV": -3.1, "upper_mark_eV": -2.4}, "Ta 5d": {"electrons_per_atom": 2.3, "centre_eV": -3.77, "lower_mark_eV": -5.5, "upper_mark_eV": -1.6}, "O 2p": {"electrons_per_atom": 4.9, "centre_eV": -2.38, "lower_mark_eV": -5.0, "upper_mark_eV": -0.5}}, "shares_within_0.3_eV_of_the_valence_band_top_percent": {"O 2p": 96, "Ta 5d": 2, "the rest": 2}, "shares_within_0.3_eV_of_the_conduction_band_bottom_percent": {"Ta 5d": 87, "O 2p": 7, "Gd 4f": 3, "Gd 5d": 1, "the rest": 2}, "shares_of_the_highest_filled_state_percent": {"O 2p": 98, "the rest": 1}, "shares_of_the_lowest_empty_state_percent": {"Ta 5d": 87, "O 2p": 6, "Gd 4f": 5, "Gd 5d": 1, "the rest": 1}, "other_spins_edge_below_the_valence_band_top_eV": 0.0, "other_spins_edge_above_the_conduction_band_bottom_eV": 0.03, "top_and_bottom_have_opposite_spins": true}, "structure": {"cell": {"a": 6.219, "c": 19.933}, "sites": [["Gd", "2a", 0, 0, 0], ["Ta", "2c", "1/3", "2/3", 0], ["Ta", "12l", 0.0268, 0.3338, 0.1559], ["O", "4g", 0, 0, 0.1315], ["O", "4h", "1/3", "2/3", 0.1669], ["O", "6k", 0.044, 0.2899, 0.25], ["O", "12l", 0.0969, 0.3809, 0.0563], ["O", "12l", 0.4205, 0.0871, 0.6534]], "relaxed_in": "r²SCAN", "starting_structure": "a calculated one from the Materials Project"}, "ground_state": {"method": "r²SCAN", "program": "our DFT code", "energy_above_hull_meV_per_atom": 0, "magnetic_order": "ferromagnetic", "kind_of_order_is_decided_in_this_method": false}, "notes_on_the_results": {"notes": ["The remaining notes are on the crystal's structure and ground state.", "The magnetic order is undecided, since the lowest states are too close to rank with confidence.", "The ground state's band edges weren't searched for again with spin–orbit coupling, so its gap with that may be too wide."]}, "run_times": {"this_property": ["Our DFT code, r²SCAN single point with density of states (54 atoms, 75 k-points, 363-point k-mesh for the density of states, spin-polarised): 6.5 min on 16 vCPUs (AMD EPYC)."]}}